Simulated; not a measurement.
{"formula": "MgTi2VO6", "space_group": "R3", "property": "band gap", "method": {"name": "HSE06, without phonons or spin–orbit coupling", "program": "dft", "known_error": "In our tests on seven magnetic oxides of Ti or V, HSE06's gap was 0.9 to 2.2 eV wider than the measured one."}, "notes": ["Whether the gap is direct is judged in the zone of the magnetic cell, which is twice as large as the crystal's primitive cell and folds its bands.", "HSE06 can hold up moments and open a false gap in a compound that is really a metal, as many with one d electron or a mixed valence are.", "The remaining notes are on the crystal's structure and ground state.", "r²SCAN+U can choose the wrong magnetic order, or give one to a crystal that really has none."], "values": {"band_gap_eV": 1.51, "gap_type": "indirect", "least_direct_gap_eV": 1.65, "sizes_of_the_largest_moments_within_atomic_spheres_μB": {"V": 2.04}}, "structure": {"cell": {"a": 5.081, "c": 13.844}, "sites": [["Mg", "3a", 0, 0, 0], ["Ti", "3a", 0, 0, 0.2099], ["Ti", "3a", 0, 0, 0.712], ["V", "3a", 0, 0, 0.5062], ["O", "9b", 0.0368, 0.3459, 0.2734], ["O", "9b", 0.0428, 0.6947, 0.7727]], "relaxed_in": "r²SCAN+U (U = 1.4 eV on Ti and 1 eV on V)", "starting_structure": "a calculated one from the Alexandria database"}, "ground_state": {"method": "r²SCAN+U", "program": "dft", "energy_above_hull_meV_per_atom": 21, "band_gap_eV": 0.97, "magnetic_order": "antiferromagnetic"}, "run_times": {"this_property": ["HSE06 single point with band energies (20 atoms, 32 k-points, bands at 5 k-points, spin-polarised): 62 s on 16 vCPUs (AMD EPYC)."]}}